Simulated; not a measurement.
{"formula": "Ba4In2F", "space_group": "I4/mmm", "property": "relaxed structure and formation energy", "method": {"name": "r²SCAN", "program": "dft", "known_error": "On alloys and other crystals with few anions or none in our tests, it missed measured formation enthalpies by 0.05 eV per atom and volumes by 1.5% on average. Its competing phases and elements may have used any of our builds. Put on one zero, their energies agreed within 0.13 meV per atom in nine of ten, but about one magnetic run in fifty ended in another state."}, "notes": ["A learned potential took the relaxation's first steps, and DFT finished it. No distortion of lower symmetry was looked for, except any that an order of spins or orbitals brings, so the crystal may be unstable against one.", "The hull is built from a list of measured and predicted phases of these elements, in the same method. Most of those were relaxed by a learned potential and then loosely by DFT, which in a few left the potential's cell as it was.", "The states at the Fermi level are averaged over about 0.1 eV.", "A label such as Ba1 counts that element's sites, in the structure's order.", "The formation energy is relative to bcc Ba, tetragonal In and F₂ molecules.", "Our list of phases has no other structure of this formula, so none was compared."], "caution": "Some of these results are doubtful; see the notes after them.", "values": {"formation_energy_eV_per_atom": -1.183, "energy_above_hull_meV_per_atom": 78, "cohesive_energy_eV_per_atom": 3.16, "band_gap_eV": 0.0, "states_at_fermi_level_per_eV_per_atom": 0.5, "unenhanced_sommerfeld_coefficient_mJ_per_K2_per_mol_of_atoms": 1.19, "density_g_per_cm3": 4.78, "volume_Å3_per_atom": 39.57, "magnetic_order": "antiferromagnetic", "kind_of_order_is_decided_in_this_method": true, "net_moment_μB_per_formula_unit": 0.0, "dimensions_of_bonding": 3, "is_polar": false, "nearest_neighbours_Å": {"Ba–F": 2.74, "Ba–In": 3.49}, "neighbours": {"Ba1": "2 F at 2.74 Å (180° apart) and 4 In at 3.60 Å", "Ba2": "1 F at 3.38 Å and 5 In (1 at 3.49 and 4 at 4.02 Å)", "In": "9 Ba (1 at 3.49, 4 at 3.60 and 4 at 4.02 Å)", "F": "6 Ba (4 at 2.74 and 2 at 3.38 Å) [FBa₆ octahedron, uneven bonds]"}, "shortest_distances_of_other_pairs_Å": {"Ba–Ba": 3.88}, "lowest_mixture_of_other_formulas": [{"formula": "Ba28In11", "space_group": "Imm2", "share_of_atoms": 0.492, "formation_energy_eV_per_atom": -0.395, "structure_is_by_analogy": true}, {"formula": "BaIn", "space_group": "Cmcm", "share_of_atoms": 0.294, "formation_energy_eV_per_atom": -0.579, "structure_is_from": "the Materials Project"}, {"formula": "BaF2", "space_group": "Fm-3m", "share_of_atoms": 0.214, "formation_energy_eV_per_atom": -4.183, "structure_is_from": "the Materials Project"}], "energy_above_that_mixture_meV_per_atom": 78}, "structure": {"cell": {"a": 5.489, "c": 18.386}, "sites": [["Ba", "4c", 0, 0.5, 0], ["Ba", "4e", 0, 0, 0.1838], ["In", "4e", 0, 0, 0.3736], ["F", "2a", 0, 0, 0]], "relaxed_in": "r²SCAN", "before_relaxation": {"source": "a calculated one from the Alexandria database", "space_group": "I4/mmm", "cell": {"a": 5.589, "c": 18.037}, "sites": [["Ba", "4c", 0, 0.5, 0], ["Ba", "4e", 0, 0, 0.1837], ["In", "4e", 0, 0, 0.3769], ["F", "2a", 0, 0, 0]]}}, "notes_on_the_results": {"notes": ["Only some starts reach its moments, and DFT often gives such a metal moments that the real one lacks, so this one's may not be real."]}, "run_times": {"relaxation_and_ground_state": ["The learned potential PET-MAD, first guess at the structure, which DFT may not use (7 atoms): 9 s on 4 vCPUs (AMD EPYC).", "r²SCAN single point, 14 runs: from 9 s (7 atoms, 147 k-points, light settings) to 45 s (7 atoms, 147 k-points, spin-polarised, light settings) on 4 vCPUs (Intel Xeon), summing to 5.8 min.", "r²SCAN single point, 6 runs (14 atoms, spin-polarised, light settings): from 8 s (64 k-points) to 21 s (100 k-points) on 16 vCPUs (Intel Xeon), summing to 90 s.", "r²SCAN relaxation (7 atoms, 147 k-points, 6 steps): 29 s on 4 vCPUs (Intel Xeon).", "r²SCAN relaxation, 3 runs: from 26 s (7 atoms, 392 k-points, 6 steps) to 50 s (14 atoms, 196 k-points, spin-polarised, 4 steps) on 16 vCPUs (Intel Xeon), summing to 1.9 min.", "r²SCAN single point with band energies (14 atoms, 196 k-points, bands at 66 k-points, spin-polarised): 37 s on 16 vCPUs (Intel Xeon).", "Together these used 90 vCPU-minutes."]}}